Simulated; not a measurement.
{"formula": "Yb2O2S", "space_group": "P-3m1", "property": "magnetic ground state among collinear orders", "method": {"name": "r²SCAN", "program": "dft", "known_error": "On compounds of Ce, Yb and the actinides in our tests, it told rightly whether a magnet has a net moment or is an antiferromagnet in 29 of 41, and gave moments to 30 of 43 that have no magnetic order."}, "notes": ["The moments are spins alone, and a site's is that within a sphere whose radius is about 0.4 of its atom's shortest bond.", "The values with spin–orbit coupling rest on a further run, with no atom moved and the spins started along c. All the others leave it out.", "r²SCAN binds trivalent Yb too weakly, by about 0.6 eV for each Yb atom beyond its usual error, and divalent YbCl₂ by 0.4, in our tests against measurement. It also puts Yb's filled 4f levels too high, which narrows the gap of a compound of divalent Yb or closes it.", "The ground state's two gaps alone don't show whether spin–orbit coupling has inverted the bands.", "Beside the open 4f shell of trivalent Ce, Eu or Yb, the gap in r²SCAN usually opens at the 4f levels, and was 4 to 8 times too narrow in our tests on five oxides."], "caution": "Some of these results are doubtful; see the notes after them.", "values": {"magnetic_order": "antiferromagnetic", "kind_of_order_is_decided_in_this_method": false, "net_moment_μB_per_formula_unit": 0.0, "site_moments_μB": {"Yb": [0.9, -0.9], "O": [0.04, -0.04]}, "with_spin_orbit": {"sizes_of_spin_moments_μB": {"Yb": 0.82}}, "without_it_on_the_same_k_points": {"sizes_of_spin_moments_μB": {"Yb": 0.9}}, "list_of_orders": [{"order": "the ground state's order (spins opposed in none of the Yb–Yb pairs at 3.54 Å, all at 4.26 Å and all at 5.66 Å)", "energy_meV_per_magnetic_atom": -0.7}, {"order": "parallel spins", "energy_meV_per_magnetic_atom": 0}, {"order": "spins opposed in all of the Yb–Yb pairs at 3.54 Å, all at 4.26 Å and all at 5.66 Å", "energy_meV_per_magnetic_atom": 0.5}, {"order": "spins opposed in all of the Yb–Yb pairs at 3.54 Å, none at 4.26 Å and none at 5.66 Å", "energy_meV_per_magnetic_atom": 2.4}]}, "structure": {"cell": {"a": 3.726, "c": 6.475}, "sites": [["Yb", "2d", "1/3", "2/3", 0.2822], ["O", "2d", "1/3", "2/3", 0.6296], ["S", "1a", 0, 0, 0]], "relaxed_in": "r²SCAN", "starting_structure": "a calculated one from the Materials Project"}, "ground_state": {"method": "r²SCAN", "program": "dft", "energy_above_hull_meV_per_atom": 0}, "notes_on_the_results": {"notes": ["By their coarse meshes of k-points, the list's energies can be several meV off.", "The magnetic order is undecided, since the lowest states are too close to rank with confidence. One of them has a net moment of 2.0 μB per formula unit, and the values are for another. Spins are parallel out to 3.73 Å, and opposed in all of the Yb–Yb pairs at 4.24 Å and in none at 5.14 Å. The spins form (001) layers 2.8 to 3.7 Å apart, two up and two down. The pairs that S bridges at over 140° are Yb–S–Yb at 5.64 Å (180°), all opposed.", "This is the lowest state found from nine collinear starts. The list's distances and energies, per Yb, are from rougher runs with fewer k-points, on the structure relaxed from parallel spins. With the two compared states relaxed and with the full k-points, this state lies 1.0 meV per Yb below parallel spins. The list leaves out further states, from +2.8 up."]}}